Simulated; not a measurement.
{"formula": "CsCo2Cl7", "space_group": "P2_1/m", "property": "magnetic ground state among collinear orders", "method": {"name": "r²SCAN+U+rVV10 (U = 2.3 eV on Co)", "program": "dft", "known_error": "On oxides and halides with a U in our tests, it told rightly whether a magnet has a net moment or is an antiferromagnet in 158 of 184, missed measured ordered moments by 0.3 μB on average, and gave an order to 10 of 11 that really have none. Its competing phases and elements may have used any of our builds. Put on one zero, their energies agreed within 0.13 meV per atom in nine of ten, but about one magnetic run in fifty ended in another state."}, "notes": ["The moments are spins alone, and a site's is that within a sphere whose radius is about 0.4 of its atom's shortest bond.", "A label such as Cl1 counts that element's sites, in the structure's order.", "In our tests on five chlorides and bromides, the gap in r²SCAN with a U was up to 1.5 eV too narrow."], "caution": "Some of these results are doubtful; see the notes after them.", "values": {"magnetic_order": "antiferromagnetic", "kind_of_order_is_decided_in_this_method": true, "net_moment_μB_per_formula_unit": 0.0, "site_moments_μB": {"Co": [2.92, -2.92], "Cl1": [0.19, -0.19], "Cl2": [0.18, -0.18], "Cl3": [0.23, -0.23], "Cl4": [0.23, -0.23], "Cl5": [0.2, -0.2]}, "list_of_orders": [{"order": "the ground state's order (spins opposed in none of the Co–Co pairs at 3.18 Å, none at 3.45 Å, all at 5.76 Å and all at 6.04 Å)", "energy_meV_per_magnetic_atom": -7.7}, {"order": "spins opposed in none of the Co–Co pairs at 3.18 Å, none at 3.45 Å, none at 5.76 Å and all at 6.04 Å", "energy_meV_per_magnetic_atom": -4.0}, {"order": "parallel spins", "energy_meV_per_magnetic_atom": 0}, {"order": "spins opposed in all of the Co–Co pairs at 3.18 Å, none at 3.45 Å, none at 5.76 Å and none at 6.04 Å", "energy_meV_per_magnetic_atom": 8.3}]}, "structure": {"cell": {"a": 6.195, "b": 11.429, "c": 7.077, "beta": 91.45}, "sites": [["Cs", "2e", 0.0624, 0.25, 0.3593], ["Co", "4f", 0.4061, 0.1107, 0.8543], ["Cl", "2e", 0.1098, 0.25, 0.863], ["Cl", "2e", 0.5658, 0.25, 0.6402], ["Cl", "2e", 0.5518, 0.25, 0.089], ["Cl", "4f", 0.2572, 0.0057, 0.6282], ["Cl", "4f", 0.2706, 0.502, 0.1075]], "relaxed_in": "r²SCAN+U+rVV10 (U = 2.3 eV on Co)", "starting_structure": "a calculated one from the Open Quantum Materials Database"}, "ground_state": {"method": "r²SCAN+U+rVV10", "program": "dft", "energy_above_hull_meV_per_atom": 86}, "notes_on_the_results": {"notes": ["By their coarse meshes of k-points, the list's energies can be several meV off.", "Spins are parallel out to 3.45 Å, and opposed in all of the Co–Co pairs at 5.76 Å and in all at 6.04 Å. The spins form alternating (1 0 −1) layers, 4.7 Å apart.", "This is the lowest state found from 13 collinear starts. The list's distances and energies, per Co, are from rougher runs with fewer k-points, on one structure close to the final one. With the two compared states relaxed and with the full k-points, this state lies 7.5 meV per Co below parallel spins. The list leaves out further states, from +10.2 up.", "The electrons with a U may settle in several states, and this is the lowest that a search found in this cell."]}}